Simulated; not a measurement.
{"material": "Sn₄As₃ on 4H-SiC(0001)", "family": "contacts to silicon carbide", "design": {"semiconductor": "4H-SiC", "face": "(0001)", "contact": "Sn4As3"}, "name": "Sn₄As₃ on 4H-SiC(0001)", "semiconductor": "4H-SiC", "semiconductor_face": "(0001)", "contact": "Sn4As3", "contact_structure": "relaxed from COD 1010003", "contact_space_group": "R-3m", "spin": "none, so any magnetic order is left out", "terminating_element": null, "segregated_element": null, "method": "Periodic cells of alternating semiconductor and contact, each with two interfaces and its own orientation of the contact, which takes the strain. The learned potential PET-MAD chose each cell's endings and arrangement. Our DFT code then relaxed all but the semiconductor's middle in r²SCAN (PAW, 480 eV). A barrier joins r²SCAN's Fermi level to the bulk's HSE06 band edges through the electrostatic potential in that middle, with spin–orbit coupling in the valence edge. It is the named face's, and the interface energy is the mean of that face's and the opposite one's. The interface energy is against the bulk semiconductor and the strained contact, whose strain energy is the learned potential's, at the chemical potentials given, which are in the middle of any range that is left free, and against the pure element for any added atoms. That with no reservoir has each cell at the potentials that favour it least, of those that the two crystals allow. A relaxation has settled once its forces are under 0.12 eV/Å and the next step promises under 0.03 eV, or once they are under 0.35 eV/Å and two steps have gained under 0.03 eV.", "check_against_measurements": {"summary": "This method failed its comparison with measurements on such contacts. Against 8 published barriers of cleanly laid or reacted contacts on bare 6H-SiC, it was 0.39 eV off (root mean square), and 0.18 eV too high on average. Seven more, on oxygen-covered 3C-SiC, were 0.71 eV too low. Over all 15, the difference between two contacts was 0.51 eV off, which is worse than the 0.41 eV of predicting none, and had the right sign in only 12 of 23 pairs that differ by 0.2 eV or more. Most compounds, and interface energies, are unchecked. The calculated gaps are 0.11 to 0.14 eV under the measured ones in Hara's thesis (Kyoto University). So these values are this method's, and aren't known to be a real contact's.", "properties": {}}, "notes": ["with one cell, the barrier is that of the arrangement found, and another search could give a different one", "on this polar face the barrier is rough, as the potential's slope in the semiconductor's middle is followed in a straight line to the face", "arsenic's chemical potential is against its layers as r²SCAN relaxed them, which lie much further apart than in grey arsenic", "every interface is clean and at 0 K; the search lets the outer 3 to 4 Å of each crystal mix, which for a reactive metal can take up most or all of the contact, as that may be only 11 Å thick", "the search is short and can miss the lowest arrangement, and the barriers have no image lowering or band bending", "the k-mesh is shifted to leave out the zone's centre, so states at a band's very edge aren't sampled; a negative barrier means that the Fermi level lies in the band, and its size is rough", "VASP supplied the band edges' small steps from the k-mesh to the true extrema, and the spin–orbit shift", "the search could add or remove outer atoms, so the element that meets the contact needn't be the one that usually ends this face"], "electron_barrier_eV": 1.35, "hole_barrier_eV": 1.78, "hse06_band_gap_eV": 3.14, "interface_energy_J_per_m2": 1.52, "interface_energy_with_no_reservoir_J_per_m2": 1.52, "values_are": "means over the cells", "cells_without_a_result": 0, "barrier_standard_error_eV": 0.27, "barrier_standard_error_is": "from the 0.27 eV by which such a contact's cells usually scatter", "chemical_potentials_against_the_elements_eV": {"Si": -0.36, "C": -0.36, "Sn": -0.11, "As": -0.14}, "cells": [{"contact_face": "(0001)", "contact_strains_percent": [-1.0, -1.0], "area_angstrom2": 57.4, "formula": "C63As18Si63Sn24", "electron_barrier_eV": 1.35, "hole_barrier_eV": 1.78, "interface_energy_J_per_m2": 1.52, "rough_electron_barrier_at_the_opposite_face_eV": 1.9, "k_mesh": [4, 4, 1], "largest_force_eV_per_angstrom": 0.115, "relaxation_settled": true, "thickest_mixed_layer_angstrom": 0.0, "contact_atoms": 42, "contact_atoms_over_3.6_angstrom_from_the_semiconductors": 28, "structure_from_the_learned_potential": {"lattice_angstrom": [[-1.538, 7.991, 0.0], [-6.152, -5.327, 0.0], [-0.887, -0.496, 41.95]], "species": ["Sn", "Sn", "Sn", "Sn", "As", "As", "As", "C", "C", "C", "C", "C", "C", "C", "Si", "Si", "Si", "Si", "Si", "Si", "Si", "C", "C", "C", "C", "C", "C", "C", "Si", "Si", "Si", "Si", "Si", "Si", "Si", "C", "C", "C", "C", "C", "C", "C", "Si", "Si", "Si", "Si", "Si", "Si", "Si", "C", "C", "C", "C", "C", "C", "C", "Si", "Si", "Si", "Si", "Si", "Si", "Si", "C", "C", "C", "C", "C", "C", "C", "Si", "Si", "Si", "Si", "Si", "Si", "Si", "C", "C", "C", "C", "C", "C", "C", "Si", "Si", "Si", "Si", "Si", "Si", "Si", "C", "C", "C", "C", "C", "C", "C", "Si", "Si", "Si", "Si", "Si", "Si", "Si", "C", "C", "C", "C", "C", "C", "C", "Si", "Si", "Si", "Si", "Si", "Si", "Si", "C", "C", "C", "C", "C", "C", "C", "Si", "Si", "Si", "Si", "Si", "Si", "Si", "As", "As", "As", "Sn", "Sn", "Sn", "Sn", "Sn", "Sn", "Sn", "Sn", "As", "As", "As", "As", "Sn", "Sn", "Sn", "Sn", "As", "As", "As", "As", "Sn", "Sn", "Sn", "Sn", "As", "As", "As", "As", "Sn", "Sn", "Sn", "Sn"], "cartesian_positions_angstrom": [[-6.276, -0.052, -12.668], [-0.192, 0.073, -12.648], [-4.502, -2.64, -12.64], [-4.359, 2.64, -12.64], [-3.045, -0.147, -12.369], [-1.516, 2.733, -12.364], [-3.103, 5.365, -12.34], [-6.16, -0.003, -10.387], [-3.076, -0.017, -10.376], [-1.539, 2.67, -10.373], [-4.604, 2.658, -10.372], [-0.012, 0.005, -10.372], [-4.61, -2.67, -10.366], [-3.084, 5.328, -10.358], [-6.155, 1.774, -9.814], [-4.636, -0.902, -9.786], [-6.138, -3.559, -9.781], [-3.086, 1.776, -9.775], [-4.63, 4.425, -9.771], [-1.524, 4.45, -9.765], [-1.524, -0.879, -9.755], [-6.154, 1.776, -7.891], [-4.615, -0.888, -7.881], [-3.073, 1.769, -7.88], [-6.155, -3.55, -7.877], [-1.54, 4.438, -7.873], [-4.614, 4.435, -7.872], [-1.54, -0.89, -7.868], [-4.619, 0.887, -7.254], [-6.154, 3.547, -7.249], [-6.15, -1.777, -7.246], [-1.533, 6.216, -7.247], [-3.08, -1.779, -7.246], [-3.077, 3.548, -7.246], [-1.535, 0.887, -7.243], [-1.538, 0.888, -5.347], [-3.076, 3.55, -5.35], [-6.152, -1.776, -5.349], [-1.537, 6.214, -5.35], [-3.077, -1.776, -5.349], [-4.613, 0.888, -5.353], [-6.152, 3.55, -5.35], [-6.151, -3.552, -4.727], [-1.538, 4.438, -4.727], [-4.614, -0.888, -4.727], [-6.151, 1.775, -4.727], [-1.538, -0.889, -4.727], [-3.077, 1.775, -4.727], [-4.615, 4.439, -4.728], [-6.152, -3.552, -2.836], [-1.538, 4.44, -2.836], [-4.614, -0.888, -2.836], [-6.152, 1.776, -2.836], [-1.538, -0.888, -2.836], [-3.076, 1.776, -2.836], [-4.614, 4.44, -2.836], [-4.614, -2.664, -2.205], [-6.152, 0.0, -2.205], [-3.076, 0.0, -2.205], [-4.614, 2.664, -2.205], [0.0, 0.0, -2.205], [-1.538, 2.664, -2.205], [-3.076, 5.327, -2.205], [-4.614, -2.664, -0.312], [-6.152, 0.0, -0.312], [-3.076, 0.0, -0.312], [-4.614, 2.664, -0.312], [0.0, 0.0, -0.312], [-1.538, 2.664, -0.312], [-3.076, 5.327, -0.312], [-6.152, -3.552, 0.312], [-1.538, 4.44, 0.312], [-4.614, -0.888, 0.312], [-6.152, 1.776, 0.312], [-1.538, -0.888, 0.312], [-3.076, 1.776, 0.312], [-4.614, 4.44, 0.312], [-6.152, -3.552, 2.199], [-1.538, 4.44, 2.199], [-4.614, -0.888, 2.199], [-6.152, 1.776, 2.199], [-1.538, -0.888, 2.199], [-3.076, 1.776, 2.199], [-4.614, 4.44, 2.199], [-1.538, 0.888, 2.83], [-3.076, 3.552, 2.83], [-6.152, -1.776, 2.83], [-1.538, 6.215, 2.83], [-3.076, -1.776, 2.83], [-4.614, 0.888, 2.83], [-6.152, 3.552, 2.83], [-1.537, 0.889, 4.73], [-3.074, 3.553, 4.731], [-6.15, -1.776, 4.73], [-1.537, 6.217, 4.73], [-3.076, -1.776, 4.73], [-4.612, 0.888, 4.73], [-6.151, 3.552, 4.73], [-6.151, -3.552, 5.347], [-1.536, 4.441, 5.347], [-4.614, -0.888, 5.349], [-6.149, 1.775, 5.348], [-1.538, -0.887, 5.347], [-3.075, 1.776, 5.348], [-4.613, 4.439, 5.347], [-6.151, -3.551, 7.243], [-1.537, -0.885, 7.244], [-3.074, 1.776, 7.245], [-1.537, 4.442, 7.246], [-4.613, 4.441, 7.245], [-4.615, -0.886, 7.247], [-6.148, 1.777, 7.248], [-3.076, 5.331, 7.865], [-1.537, 2.665, 7.862], [-7.687, 2.665, 7.864], [-4.609, 2.666, 7.868], [-4.614, -2.661, 7.866], [-6.151, 0.001, 7.872], [-3.076, -0.0, 7.871], [-1.536, 2.663, 9.768], [-4.619, -2.663, 9.768], [-7.684, 2.664, 9.772], [-3.082, 5.334, 9.773], [-3.081, -0.003, 9.775], [-4.6, 2.669, 9.781], [-6.158, 0.002, 9.79], [-1.551, 4.44, 10.39], [-6.142, 1.781, 10.388], [-6.15, -3.55, 10.387], [-1.536, -0.883, 10.402], [-4.62, 4.452, 10.393], [-3.065, 1.769, 10.397], [-4.617, -0.894, 10.424], [-6.168, -3.566, 12.783], [-4.667, 4.528, 12.786], [-2.96, 1.692, 12.79], [-5.892, 2.048, 13.061], [-1.774, 4.208, 13.074], [-1.457, -0.758, 13.083], [-4.638, -1.039, 13.115], [-4.688, -2.369, 16.001], [-1.613, 0.296, 16.02], [-5.517, 1.637, 16.056], [-2.371, 4.33, 16.057], [-5.486, -4.612, 17.478], [-2.401, -1.872, 17.436], [-6.227, -0.612, 17.421], [-3.18, 2.102, 17.404], [-1.608, 6.561, 19.441], [-4.674, 3.804, 19.438], [-0.844, 2.551, 19.456], [-3.877, -0.156, 19.462], [-2.392, 4.312, 21.056], [-5.454, 1.621, 21.066], [-1.607, 0.324, 21.061], [-4.687, -2.365, 21.042], [-5.413, -4.588, 22.742], [-2.361, -1.892, 22.725], [-6.214, -0.63, 22.723], [-3.154, 2.09, 22.726], [-1.661, 6.523, 24.703], [-4.706, 3.866, 24.672], [-0.832, 2.562, 24.697], [-3.924, -0.13, 24.65], [-2.39, 4.302, 26.165], [-5.469, 1.648, 26.083], [-1.631, 0.326, 26.122], [-4.685, -2.345, 26.133]]}, "structure_relaxed_in_r2scan": {"lattice_angstrom": [[-1.538, 7.991, 0.0], [-6.152, -5.327, 0.0], [0.14, -0.404, 42.358]], "species": ["Sn", "Sn", "Sn", "Sn", "As", "As", "As", "C", "C", "C", "C", "C", "C", "C", "Si", "Si", "Si", "Si", "Si", "Si", "Si", "C", "C", "C", "C", "C", "C", "C", "Si", "Si", "Si", "Si", "Si", "Si", "Si", "C", "C", "C", "C", "C", "C", "C", "Si", "Si", "Si", "Si", "Si", "Si", "Si", "C", "C", "C", "C", "C", "C", "C", "Si", "Si", "Si", "Si", "Si", "Si", "Si", "C", "C", "C", "C", "C", "C", "C", "Si", "Si", "Si", "Si", "Si", "Si", "Si", "C", "C", "C", "C", "C", "C", "C", "Si", "Si", "Si", "Si", "Si", "Si", "Si", "C", "C", "C", "C", "C", "C", "C", "Si", "Si", "Si", "Si", "Si", "Si", "Si", "C", "C", "C", "C", "C", "C", "C", "Si", "Si", "Si", "Si", "Si", "Si", "Si", "C", "C", "C", "C", "C", "C", "C", "Si", "Si", "Si", "Si", "Si", "Si", "Si", "As", "As", "As", "Sn", "Sn", "Sn", "Sn", "Sn", "Sn", "Sn", "Sn", "As", "As", "As", "As", "Sn", "Sn", "Sn", "Sn", "As", "As", "As", "As", "Sn", "Sn", "Sn", "Sn", "As", "As", "As", "As", "Sn", "Sn", "Sn", "Sn"], "cartesian_positions_angstrom": [[-6.295, -0.007, -12.61], [-0.187, 0.038, -12.663], [-4.503, -2.653, -12.554], [-4.458, 2.672, -12.658], [-3.19, -0.196, -12.366], [-1.367, 2.795, -12.369], [-3.07, 5.328, -12.322], [-6.16, 0.004, -10.362], [-3.096, -0.026, -10.39], [-1.515, 2.682, -10.391], [-4.608, 2.668, -10.396], [-0.016, 0.005, -10.392], [-4.609, -2.669, -10.328], [-3.081, 5.322, -10.352], [-6.156, 1.781, -9.804], [-4.644, -0.901, -9.754], [-6.135, -3.564, -9.769], [-3.086, 1.78, -9.805], [-4.627, 4.425, -9.755], [-1.52, 4.456, -9.746], [-1.528, -0.88, -9.761], [-6.153, 1.783, -7.887], [-4.616, -0.884, -7.863], [-3.069, 1.772, -7.898], [-6.156, -3.551, -7.871], [-1.541, 4.438, -7.862], [-4.611, 4.436, -7.863], [-1.542, -0.89, -7.872], [-4.617, 0.894, -7.256], [-6.154, 3.551, -7.246], [-6.152, -1.777, -7.24], [-1.534, 6.22, -7.248], [-3.079, -1.778, -7.242], [-3.077, 3.546, -7.246], [-1.538, 0.887, -7.248], [-1.54, 0.887, -5.35], [-3.076, 3.548, -5.348], [-6.152, -1.776, -5.345], [-1.538, 6.217, -5.349], [-3.076, -1.777, -5.345], [-4.614, 0.891, -5.353], [-6.154, 3.552, -5.348], [-6.153, -3.552, -4.727], [-1.539, 4.439, -4.728], [-4.614, -0.886, -4.728], [-6.152, 1.777, -4.728], [-1.538, -0.888, -4.727], [-3.076, 1.774, -4.727], [-4.615, 4.438, -4.728], [-6.152, -3.552, -2.836], [-1.538, 4.44, -2.836], [-4.614, -0.888, -2.836], [-6.152, 1.776, -2.836], [-1.538, -0.888, -2.836], [-3.076, 1.776, -2.836], [-4.614, 4.44, -2.836], [-4.614, -2.664, -2.205], [-6.152, 0.0, -2.205], [-3.076, 0.0, -2.205], [-4.614, 2.664, -2.205], [0.0, 0.0, -2.205], [-1.538, 2.664, -2.205], [-3.076, 5.327, -2.205], [-4.614, -2.664, -0.312], [-6.152, 0.0, -0.312], [-3.076, 0.0, -0.312], [-4.614, 2.664, -0.312], [0.0, 0.0, -0.312], [-1.538, 2.664, -0.312], [-3.076, 5.327, -0.312], [-6.152, -3.552, 0.312], [-1.538, 4.44, 0.312], [-4.614, -0.888, 0.312], [-6.152, 1.776, 0.312], [-1.538, -0.888, 0.312], [-3.076, 1.776, 0.312], [-4.614, 4.44, 0.312], [-6.152, -3.552, 2.199], [-1.538, 4.44, 2.199], [-4.614, -0.888, 2.199], [-6.152, 1.776, 2.199], [-1.538, -0.888, 2.199], [-3.076, 1.776, 2.199], [-4.614, 4.44, 2.199], [-1.538, 0.888, 2.83], [-3.076, 3.552, 2.83], [-6.152, -1.776, 2.83], [-1.538, 6.215, 2.83], [-3.076, -1.776, 2.83], [-4.614, 0.888, 2.83], [-6.152, 3.552, 2.83], [-1.538, 0.886, 4.728], [-3.076, 3.55, 4.729], [-6.153, -1.776, 4.728], [-1.539, 6.215, 4.728], [-3.076, -1.777, 4.728], [-4.614, 0.887, 4.727], [-6.151, 3.55, 4.727], [-6.151, -3.553, 5.345], [-1.539, 4.44, 5.349], [-4.614, -0.888, 5.349], [-6.152, 1.773, 5.348], [-1.539, -0.89, 5.351], [-3.076, 1.772, 5.347], [-4.614, 4.438, 5.348], [-6.152, -3.554, 7.236], [-1.54, -0.89, 7.246], [-3.076, 1.771, 7.24], [-1.541, 4.441, 7.243], [-4.614, 4.437, 7.242], [-4.615, -0.889, 7.243], [-6.151, 1.772, 7.241], [-3.079, 5.328, 7.875], [-1.538, 2.664, 7.857], [-7.688, 2.659, 7.866], [-4.613, 2.659, 7.862], [-4.616, -2.664, 7.86], [-6.153, -0.004, 7.876], [-3.078, -0.005, 7.878], [-1.532, 2.664, 9.753], [-4.618, -2.665, 9.762], [-7.684, 2.661, 9.766], [-3.089, 5.33, 9.784], [-3.081, 0.0, 9.789], [-4.603, 2.66, 9.768], [-6.157, -0.003, 9.782], [-1.548, 4.437, 10.409], [-6.145, 1.774, 10.404], [-6.152, -3.556, 10.355], [-1.532, -0.879, 10.429], [-4.628, 4.433, 10.372], [-3.059, 1.781, 10.371], [-4.625, -0.892, 10.432], [-6.162, -3.546, 12.77], [-4.769, 4.376, 12.793], [-2.93, 1.856, 12.792], [-5.912, 1.907, 13.11], [-1.768, 4.325, 13.108], [-1.487, -0.702, 13.153], [-4.64, -1.064, 13.174], [-4.759, -2.36, 16.339], [-1.632, 0.379, 16.375], [-5.518, 1.724, 16.438], [-2.444, 4.33, 16.381], [-5.532, -4.582, 17.878], [-2.46, -1.875, 17.735], [-6.288, -0.581, 17.725], [-3.198, 2.106, 17.81], [-1.643, 6.641, 19.803], [-4.698, 3.929, 19.8], [-0.878, 2.639, 19.841], [-3.937, -0.087, 19.801], [-2.418, 4.388, 21.45], [-5.481, 1.692, 21.441], [-1.67, 0.389, 21.434], [-4.72, -2.278, 21.397], [-5.499, -4.552, 23.099], [-2.41, -1.84, 23.148], [-6.234, -0.541, 23.088], [-3.192, 2.173, 23.08], [-1.664, 6.618, 24.989], [-4.724, 3.966, 25.104], [-0.87, 2.619, 25.068], [-3.958, -0.045, 25.041], [-2.396, 4.388, 26.506], [-5.518, 1.686, 26.483], [-1.646, 0.357, 26.48], [-4.741, -2.264, 26.506]]}}], "run_times": ["structure search with the learned potential PET-MAD (168 atoms): 1,040 s on 16 vCPUs (AMD EPYC).", "r²SCAN relaxation in our DFT code (168 atoms): 933 s on 16 vCPUs (Intel Xeon).", "r²SCAN single point in our DFT code (168 atoms): 425 s on 16 vCPUs (AMD EPYC)."]}